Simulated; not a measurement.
{"material": "amorphous Mg₀.₈Ti₀.₂O₁.₀₃N₀.₁₁ on InP", "family": "amorphous insulators on silicon, germanium and other cubic channels", "design": {"channel": "InP", "host": "Mg", "guest": "Ti", "share": 0.2, "nitrogen": 0.1}, "what": "one cell of amorphous Mg₀.₈Ti₀.₂O₁.₀₃N₀.₁₁", "formula": "Mg44Ti11N6O57", "method": "Quenched from the melt with the learned potential PET-MAD, which also gave the vibrations, and relaxed with its cell in r²SCAN (our DFT code). The gap with vibrations is from one snapshot, so its difference from the gap at rest is noisy. A gap is at Γ. It passes over one filled level for every 20 anions, and up to as many empty ones that are spread over fewer than ten atoms. The optical permittivity is from r²SCAN in VASP.", "check_against_measurements": {"summary": "This method failed its check, against internal photoemission from one group on 12 channels and photoemission from seven groups on silicon. Between channels, a change in the insulator's conduction edge over the channel's valence edge was 0.68 eV off (root mean square), where 0.5 was allowed and predicting no change gives 0.70. A change of insulator was 0.69 eV off for electrons, against 0.64, and 0.87 for holes, against 0.92. Without silica, both were about twice as far off as predicting no change. Against internal photoemission, the conduction edges of insulators other than silica lay 0.5 eV too low on silicon, on average, and 0.5 eV too high on germanium. Barriers for holes were 0.7 eV too high on average, and Al₂O₃'s and HfO₂'s on silicon 0.9 to 2.3 eV too high. Nine of the alloy channels weren't compared, SiGe among them. The channel's gap, which the barrier for electrons subtracts, is unchecked, as are the density, the permittivity and the bonds.", "properties": {}}, "caveats": ["By our own rule, a cell is partly crystallised if its cations' strongest Bragg peak is over half a perfect crystal's. Glassy ones have 0.15 to 0.4 of it, and some lie between.", "The hybrid's gaps of these glasses can miss those of real films by about 2 eV either way. Silica's is 9.9 eV against a measured 8.9 (Afanas'ev and Stesmans, 2000)."], "quench_ps": 14.7, "partly_crystallised": false, "density_g_cm3": 3.151, "optical_permittivity_zz": 3.428, "gap_ev": {"r2scan": 3.442, "hse06": 4.575, "dielectric_dependent_pbe0": 5.723, "dielectric_dependent_pbe0_with_vibrations": 5.234}, "cations": {"Mg": {"anions_around": 4.773, "median_bond_angstrom": 2.04}, "Ti": {"anions_around": 5.273, "median_bond_angstrom": 1.912}}, "largest_force_left_ev_angstrom": 0.03, "structure_from_learned_potential": {"lattice_angstrom": [[11.157, 0.0, 0.0], [0.0, 11.157, 0.0], [0.0, 0.0, 11.157]], "sites_fractional": [["Mg", 0.9503, 0.5033, 0.1766], ["O", 0.3208, 0.8247, 0.6267], ["Mg", 0.1303, 0.9647, 0.3847], ["O", 0.2264, 0.9741, 0.7999], ["O", 0.9088, 0.8634, 0.0687], ["O", 0.6794, 0.5611, 0.6497], ["O", 0.9174, 0.5364, 0.4279], ["Mg", 0.2168, 0.287, 0.2847], ["O", 0.0405, 0.1443, 0.7532], ["Mg", 0.5247, 0.0409, 0.3251], ["O", 0.8564, 0.9545, 0.8439], ["Ti", 0.0709, 0.988, 0.6843], ["O", 0.9709, 0.3307, 0.206], ["N", 0.032, 0.8232, 0.7359], ["Mg", 0.998, 0.3639, 0.7993], ["O", 0.4, 0.5934, 0.5298], ["O", 0.9161, 0.2743, 0.9484], ["O", 0.3541, 0.2036, 0.9076], ["O", 0.7793, 0.0671, 0.0385], ["O", 0.4922, 0.378, 0.5635], ["O", 0.4073, 0.4424, 0.7952], ["O", 0.7837, 0.7328, 0.9185], ["O", 0.1768, 0.0149, 0.5558], ["O", 0.6122, 0.2221, 0.874], ["O", 0.6829, 0.3011, 0.1235], ["Mg", 0.6295, 0.8126, 0.3112], ["Mg", 0.3538, 0.5849, 0.7063], ["O", 0.9156, 0.0908, 0.2436], ["Mg", 0.823, 0.9632, 0.1811], ["Mg", 0.0434, 0.7998, 0.1541], ["Mg", 0.8538, 0.007, 0.4202], ["Ti", 0.9282, 0.1901, 0.5983], ["Mg", 0.6261, 0.1563, 0.0321], ["O", 0.5746, 0.2048, 0.3714], ["Ti", 0.7567, 0.9047, 0.9652], ["O", 0.163, 0.3476, 0.8644], ["Mg", 0.938, 0.0965, 0.9185], ["Mg", 0.7091, 0.6802, 0.0789], ["O", 0.7872, 0.5591, 0.1839], ["O", 0.1135, 0.6542, 0.5098], ["Ti", 0.3166, 0.8265, 0.2326], ["Mg", 0.2354, 0.7985, 0.7815], ["Mg", 0.2028, 0.9221, 0.9952], ["O", 0.4212, 0.7165, 0.8226], ["Mg", 0.0761, 0.3276, 0.0396], ["O", 0.9744, 0.866, 0.3599], ["N", 0.9317, 0.0154, 0.5897], ["O", 0.3027, 0.5574, 0.0097], ["Mg", 0.4781, 0.1524, 0.7928], ["O", 0.2374, 0.4255, 0.5821], ["Mg", 0.8443, 0.2311, 0.1277], ["O", 0.1218, 0.762, 0.9784], ["O", 0.7128, 0.4176, 0.4514], ["Mg", 0.193, 0.1467, 0.8634], ["Mg", 0.5486, 0.315, 0.2404], ["Mg", 0.4533, 0.2034, 0.5254], ["Mg", 0.9653, 0.8059, 0.9098], ["Mg", 0.2875, 0.7192, 0.4929], ["Mg", 0.5655, 0.5294, 0.4882], ["N", 0.6735, 0.6603, 0.3965], ["O", 0.6886, 0.4545, 0.8706], ["Mg", 0.0991, 0.0915, 0.1668], ["Mg", 0.1999, 0.189, 0.5115], ["Mg", 0.286, 0.3361, 0.7246], ["O", 0.3652, 0.8403, 0.0465], ["O", 0.4804, 0.4597, 0.3339], ["Ti", 0.766, 0.5399, 0.3464], ["O", 0.0765, 0.5023, 0.0632], ["O", 0.0447, 0.2862, 0.5177], ["O", 0.47, 0.8788, 0.2652], ["O", 0.3273, 0.1769, 0.6546], ["N", 0.9441, 0.5435, 0.74], ["O", 0.4384, 0.022, 0.4901], ["O", 0.0336, 0.6542, 0.2561], ["O", 0.0935, 0.0659, 0.9913], ["O", 0.4442, 0.3637, 0.0991], ["O", 0.8492, 0.3086, 0.6927], ["Ti", 0.0385, 0.6649, 0.6756], ["Mg", 0.5201, 0.9192, 0.0918], ["O", 0.1756, 0.9223, 0.1795], ["Mg", 0.8503, 0.8794, 0.6804], ["Mg", 0.8325, 0.4697, 0.5987], ["Mg", 0.5435, 0.8427, 0.7817], ["O", 0.3207, 0.6653, 0.2231], ["O", 0.501, 0.0925, 0.1425], ["Mg", 0.3358, 0.3885, 0.9496], ["Mg", 0.7632, 0.2983, 0.8535], ["O", 0.132, 0.1383, 0.3423], ["O", 0.249, 0.8382, 0.3789], ["O", 0.8925, 0.7344, 0.5566], ["O", 0.1879, 0.6298, 0.7561], ["O", 0.5993, 0.9194, 0.9312], ["Ti", 0.3553, 0.4304, 0.4597], ["O", 0.2088, 0.2385, 0.1227], ["Ti", 0.6829, 0.2518, 0.4845], ["Ti", 0.4112, 0.681, 0.9866], ["Mg", 0.434, 0.5311, 0.1817], ["Mg", 0.1459, 0.5885, 0.9299], ["O", 0.6827, 0.9582, 0.3967], ["O", 0.6859, 0.8493, 0.1439], ["Mg", 0.0962, 0.4617, 0.4778], ["N", 0.5428, 0.6124, 0.0549], ["Mg", 0.6049, 0.9895, 0.572], ["O", 0.478, 0.9915, 0.7212], ["Mg", 0.5702, 0.4318, 0.7353], ["Mg", 0.6024, 0.4263, 0.0182], ["Mg", 0.9718, 0.2256, 0.3467], ["Mg", 0.1802, 0.5636, 0.1969], ["N", 0.8308, 0.1908, 0.46], ["O", 0.6754, 0.8492, 0.6588], ["O", 0.6153, 0.1671, 0.6077], ["O", 0.2109, 0.4562, 0.3383], ["Mg", 0.7151, 0.7124, 0.5634], ["Ti", 0.3443, 0.9856, 0.6246], ["O", 0.3315, 0.266, 0.4147], ["Mg", 0.3725, 0.195, 0.0785], ["Mg", 0.7738, 0.5908, 0.8116], ["Ti", 0.9861, 0.709, 0.4164]]}, "structure_after_r2scan": {"lattice_angstrom": [[11.18, 0.114, 0.26], [0.114, 11.061, 0.2], [0.26, 0.2, 11.055]], "sites_fractional": [["Mg", 0.9413, 0.5065, 0.1712], ["O", 0.3222, 0.8102, 0.6326], ["Mg", 0.1202, 0.9676, 0.3992], ["O", 0.2229, 0.9694, 0.7938], ["O", 0.9178, 0.8724, 0.0647], ["O", 0.6754, 0.5554, 0.6658], ["O", 0.9034, 0.5341, 0.4195], ["Mg", 0.2142, 0.2855, 0.2793], ["O", 0.041, 0.153, 0.7414], ["Mg", 0.5218, 0.0346, 0.3324], ["O", 0.8722, 0.9678, 0.8346], ["Ti", 0.0648, 0.9868, 0.6848], ["O", 0.9698, 0.333, 0.2048], ["N", 0.0328, 0.8138, 0.7315], ["Mg", 0.0146, 0.354, 0.7853], ["O", 0.3911, 0.5861, 0.527], ["O", 0.9291, 0.2782, 0.9485], ["O", 0.3725, 0.1968, 0.9055], ["O", 0.7844, 0.0767, 0.0332], ["O", 0.468, 0.3639, 0.5579], ["O", 0.417, 0.4552, 0.7902], ["O", 0.7939, 0.7428, 0.9162], ["O", 0.1796, 0.0139, 0.5596], ["O", 0.6202, 0.2511, 0.8661], ["O", 0.6884, 0.299, 0.1337], ["Mg", 0.6241, 0.8078, 0.3124], ["Mg", 0.3758, 0.6121, 0.7095], ["O", 0.9108, 0.0902, 0.2435], ["Mg", 0.8182, 0.9663, 0.1806], ["Mg", 0.0355, 0.8177, 0.177], ["Mg", 0.847, 0.0046, 0.419], ["Ti", 0.9202, 0.1903, 0.5976], ["Mg", 0.6283, 0.1719, 0.0293], ["O", 0.5751, 0.1949, 0.3812], ["Ti", 0.7696, 0.9191, 0.9588], ["O", 0.1767, 0.3581, 0.8563], ["Mg", 0.9528, 0.1033, 0.915], ["Mg", 0.7037, 0.688, 0.0736], ["O", 0.7709, 0.5544, 0.179], ["O", 0.1052, 0.6437, 0.4986], ["Ti", 0.3131, 0.8347, 0.2309], ["Mg", 0.2215, 0.7897, 0.7904], ["Mg", 0.2093, 0.9271, 0.989], ["O", 0.4184, 0.7234, 0.8398], ["Mg", 0.0805, 0.3314, 0.0326], ["O", 0.9677, 0.8626, 0.3515], ["N", 0.9381, 0.0111, 0.5807], ["O", 0.3008, 0.5434, 0.0196], ["Mg", 0.5048, 0.1485, 0.7893], ["O", 0.2209, 0.4047, 0.5601], ["Mg", 0.8496, 0.2313, 0.129], ["O", 0.1468, 0.7591, 0.9609], ["O", 0.7036, 0.4139, 0.4678], ["Mg", 0.2158, 0.1516, 0.8399], ["Mg", 0.5402, 0.2963, 0.2425], ["Mg", 0.4408, 0.1912, 0.5255], ["Mg", 0.9791, 0.7937, 0.9161], ["Mg", 0.2764, 0.7151, 0.497], ["Mg", 0.5565, 0.5191, 0.5072], ["N", 0.6647, 0.6557, 0.4062], ["O", 0.7079, 0.4721, 0.904], ["Mg", 0.1036, 0.0963, 0.1628], ["Mg", 0.1932, 0.1998, 0.5207], ["Mg", 0.308, 0.3547, 0.7038], ["O", 0.3718, 0.861, 0.0481], ["O", 0.4864, 0.4548, 0.3282], ["Ti", 0.7491, 0.5332, 0.3471], ["O", 0.0623, 0.5084, 0.0467], ["O", 0.0284, 0.2891, 0.5075], ["O", 0.4667, 0.8775, 0.269], ["O", 0.3119, 0.1772, 0.661], ["N", 0.9478, 0.5341, 0.732], ["O", 0.4359, 0.0135, 0.4977], ["O", 0.0248, 0.6526, 0.2488], ["O", 0.1067, 0.0779, 0.9835], ["O", 0.4527, 0.3573, 0.0974], ["O", 0.845, 0.3067, 0.6969], ["Ti", 0.0445, 0.655, 0.6702], ["Mg", 0.5263, 0.9261, 0.0943], ["O", 0.1737, 0.9272, 0.1748], ["Mg", 0.8527, 0.8718, 0.6809], ["Mg", 0.8285, 0.4661, 0.5988], ["Mg", 0.5457, 0.8454, 0.8035], ["O", 0.3113, 0.6762, 0.2001], ["O", 0.5085, 0.0992, 0.1508], ["Mg", 0.3516, 0.3824, 0.9453], ["Mg", 0.7798, 0.3145, 0.8692], ["O", 0.1258, 0.1383, 0.341], ["O", 0.2368, 0.8358, 0.3791], ["O", 0.8847, 0.7298, 0.5579], ["O", 0.195, 0.6194, 0.7412], ["O", 0.6113, 0.9422, 0.9307], ["Ti", 0.3541, 0.4237, 0.4477], ["O", 0.2127, 0.2425, 0.1168], ["Ti", 0.6715, 0.2465, 0.4948], ["Ti", 0.397, 0.6874, 0.0072], ["Mg", 0.4101, 0.5158, 0.1823], ["Mg", 0.1611, 0.5603, 0.9108], ["O", 0.6798, 0.9486, 0.3992], ["O", 0.6888, 0.8519, 0.1439], ["Mg", 0.0919, 0.461, 0.4558], ["N", 0.5331, 0.6242, 0.0654], ["Mg", 0.5968, 0.9802, 0.5765], ["O", 0.4698, 0.9848, 0.7302], ["Mg", 0.5868, 0.4299, 0.7868], ["Mg", 0.6244, 0.4493, 0.058], ["Mg", 0.9654, 0.2233, 0.3457], ["Mg", 0.1723, 0.5722, 0.1682], ["N", 0.82, 0.1861, 0.4653], ["O", 0.6759, 0.8458, 0.6702], ["O", 0.6008, 0.1574, 0.6208], ["O", 0.2181, 0.4598, 0.3134], ["Mg", 0.7081, 0.7093, 0.5704], ["Ti", 0.3375, 0.9746, 0.6383], ["O", 0.3317, 0.2571, 0.4018], ["Mg", 0.375, 0.1888, 0.0784], ["Mg", 0.7872, 0.5977, 0.8146], ["Ti", 0.9739, 0.7018, 0.413]]}, "run_times": ["r²SCAN and HSE06 on the channel's crystal in our DFT code (8 atoms): 28 s on 16 vCPUs (AMD EPYC).", "melt, quench and vibrations of the glass with PET-MAD, 6 runs (118 atoms): 1,181 to 2,520 s each on 4 vCPUs (AMD EPYC, Intel Xeon).", "r²SCAN relaxation of the glass in our DFT code, 6 runs (118 atoms): 210 to 645 s each on 16 vCPUs (AMD EPYC, Intel Xeon).", "levels of the glass in our DFT code, once with HSE06 and twice with dielectric-dependent PBE0, 6 runs (118 atoms): 359 to 879 s each on 16 vCPUs (AMD EPYC, Intel Xeon).", "melt and quench of the insulator on the channel with PET-MAD, 10 runs (271 atoms): 895 to 1,420 s each on 16 vCPUs (AMD EPYC, Intel Xeon).", "r²SCAN relaxation of the stack in our DFT code, 10 runs (271 atoms): 214 to 830 s each on 16 vCPUs (AMD EPYC, Intel Xeon)."]}